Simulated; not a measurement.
{"formula": "CsNbB2O6", "space_group": "Pmn2_1", "property": "relaxed structure and ground state", "method": {"name": "vdW-DF3-opt2", "program": "VASP 6.6.1", "in_general": "The crystal is relaxed with density functional theory in VASP, a plane-wave PAW code, using vdW-DF3-opt2, a nonlocal van der Waals functional, with spin. DFT starts from a learned potential's guess (PET-MAD or PET-OMat) where that lies near the starting structure, and from the starting structure too where the guess goes far. A few collinear magnetic orders are tried wherever a moment survives, and the relaxation keeps the starting symmetry unless such an order lowers it. All this is at 0 K, for perfectly ordered crystals, without zero-point energy, spin–orbit coupling or a Hubbard U. VASP gives the energies, forces and stresses, and our own optimiser moves the atoms and the cell, with the stress corrected for the finite cutoff."}, "structure": {"cell": {"a": 7.58, "b": 3.97, "c": 9.705}, "sites": [["Cs", "2a", 0, 0.0431, 0], ["Nb", "2a", 0, 0.3634, 0.3939], ["B", "4b", 0.1639, 0.5156, 0.6817], ["O", "2a", 0, 0.5473, 0.7479], ["O", "2a", 0, 0.907, 0.3939], ["O", "4b", 0.1779, 0.4176, 0.5482], ["O", "4b", 0.1908, 0.4068, 0.2577]], "relaxed_in": "vdW-DF3-opt2", "starting_structure": "a measured one from the Crystallography Open Database", "before_relaxation": {"space_group": "Pmn2_1", "cell": {"a": 7.527, "b": 3.988, "c": 9.717}, "sites": [["Cs", "2a", 0, 0.073, 0], ["Nb", "2a", 0, 0.3852, 0.3913], ["B", "4b", 0.1633, 0.509, 0.6784], ["O", "2a", 0, 0.535, 0.7453], ["O", "2a", 0, 0.94, 0.3904], ["O", "4b", 0.1782, 0.446, 0.5432], ["O", "4b", 0.1902, 0.437, 0.2677]]}}, "values": {"volume_Å3_per_atom": 14.6, "density_g_per_cm3": 3.9, "formation_energy_eV_per_atom": -2.673, "band_gap_eV": 3.21, "least_direct_gap_eV": 3.4, "magnetic_order": "none"}, "measured": ["Measured at an unlisted temperature: a = 7.527 Å, b = 3.988 Å and c = 9.717 Å (Akella and Keszler, Journal of Solid State Chemistry, 1995; COD 1510644). The relaxed volume is 0.1% larger. In the measured cell, the relaxed fractional coordinates put every atom within 0.16 Å of its measured place."], "notes_on_the_results": {"notes": ["Relaxed CsNbB₂O₆: space group Pmn2_1, 20 atoms in the primitive cell, 14.60 Å³ per atom, 3.90 g/cm³", "Neighbours: Cs has 8 O at 3.09 to 3.28 Å [5 more O at 3.77 to 3.86 Å]. Nb has 6 O at 1.81 to 2.16 Å [NbO₆ octahedron, uneven bonds, angles 83 to 96°]. B has 3 O (2 at 1.36 and 1 at 1.40 Å). O1 has 2 B at 1.40 Å (124° apart) and 2 Cs at 3.14 and 3.16 Å. O2 has 2 Nb at 1.81 and 2.16 Å (180° apart). O3 has 1 B at 1.36 Å, 1 Nb at 2.03 Å (B–O–Nb 133°) and 2 Cs at 3.09 and 3.28 Å. O4 has 1 B at 1.36 Å, 1 Nb at 1.97 Å (B–O–Nb 168°) and 1 Cs at 3.23 Å. The shortest Cs–B distance is 3.56 Å, Cs–Cs 3.97 Å and Nb–Nb 3.97 Å.", "DFT ends in this structure both from the starting structure and from a learned potential's guess.", "Formation energy: −2.673 eV per atom, from bcc Cs (space group Im-3m), bcc Nb (space group Im-3m), α-rhombohedral B (space group R-3m) and O₂ molecules.", "Magnetism: no moments survive from a start with parallel spins.", "Band gap (vdW-DF3-opt2): 3.21 eV, indirect, from the zone-boundary point k = (0, 0.5, 0) to Γ. The least direct gap is 3.40 eV, at Γ. Here k is in the reciprocal axes of the conventional cell."]}, "run_times": {"this_calculation": ["VASP, vdW-DF3-opt2 single point, 3 runs (20 atoms): from 68 s (16 k-points, spin-polarised, light settings) to 2.7 min (72 k-points) on 32 vCPUs, summing to 5.0 min.", "The learned potential PET-OMat, finite-difference Hessian to precondition DFT's relaxation, 2 runs (20 atoms): 9 to 14 s each on 4 vCPUs (AMD EPYC).", "VASP, vdW-DF3-opt2 relaxation, 2 runs (20 atoms): 4.1 min (12 k-points, 7 steps) and 4.4 min (16 k-points, 5 steps) on 32 vCPUs.", "VASP, vdW-DF3-opt2 single point with band energies (20 atoms, 36 k-points, bands at 106 k-points): 5.6 min on 32 vCPUs (Intel Xeon).", "Together these used 10 vCPU-hours."]}}